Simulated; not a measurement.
{"formula": "Mg3RuPd2Ga3", "space_group": "P-62m", "property": "relaxed structure and formation energy", "method": {"name": "r²SCAN", "program": "dft", "known_error": "On alloys and other crystals with few anions or none in our tests, it missed measured formation enthalpies by 0.05 eV per atom and volumes by 1.5% on average. Its competing phases and elements may have used any of our builds. Put on one zero, their energies agreed within 0.13 meV per atom in nine of ten, but about one magnetic run in fifty ended in another state."}, "notes": ["A learned potential took the relaxation's first steps, and DFT finished it. No distortion of lower symmetry was looked for, except any that an order of spins or orbitals brings, so the crystal may be unstable against one.", "The hull is built from a list of measured and predicted phases of these elements, in the same method. Most of those were relaxed by a learned potential and then loosely by DFT, which in a few left the potential's cell as it was.", "In our tests the cohesive energies of 22 transition metals missed by 0.4 eV per atom on average, and a compound carries its elements' errors in proportion.", "The states at the Fermi level are averaged over about 0.1 eV.", "Our list of phases has no other structure of this formula, so none was compared."], "structure": {"cell": {"a": 7.27, "c": 3.163}, "sites": [["Mg", "3f", 0.3878, 0, 0], ["Ru", "1a", 0, 0, 0], ["Pd", "2d", "1/3", "2/3", 0.5], ["Ga", "3g", 0.7251, 0, 0.5]], "relaxed_in": "r²SCAN", "before_relaxation": {"source": "a calculated one from the Alexandria database", "space_group": "P-62m", "cell": {"a": 7.348, "c": 3.176}, "sites": [["Mg", "3f", 0.3868, 0, 0], ["Ru", "1a", 0, 0, 0], ["Pd", "2d", "1/3", "2/3", 0.5], ["Ga", "3g", 0.7242, 0, 0.5]]}}, "values": {"formation_energy_eV_per_atom": -0.488, "energy_above_hull_meV_per_atom": 60, "cohesive_energy_eV_per_atom": 3.62, "band_gap_eV": 0.0, "states_at_fermi_level_per_eV_per_atom": 0.32, "unenhanced_sommerfeld_coefficient_mJ_per_K2_per_mol_of_atoms": 0.75, "density_g_per_cm3": 6.84, "volume_Å3_per_atom": 16.09, "magnetic_order": "none", "dimensions_of_bonding": 3, "is_polar": false, "nearest_neighbours_Å": {"Ru–Ga": 2.55, "Pd–Ga": 2.66, "Mg–Pd": 2.75}, "neighbours": {"Mg": "4 Pd at 2.75 Å, 1 Ru at 2.82 Å, 6 Ga (2 at 2.92 and 4 at 2.97 Å) and 2 Mg at 3.16 Å", "Ru": "6 Ga at 2.55 Å, 3 Mg at 2.82 Å and 2 Ru at 3.16 Å", "Pd": "3 Ga at 2.66 Å, 6 Mg at 2.75 Å and 2 Pd at 3.16 Å", "Ga": "2 Ru at 2.55 Å, 2 Pd at 2.66 Å, 6 Mg (2 at 2.92 and 4 at 2.97 Å) and 2 Ga at 3.16 Å"}, "lowest_mixture_of_other_formulas": [{"formula": "Mg3Pd2Ga", "space_group": "Fd-3m", "share_of_atoms": 0.667, "formation_energy_eV_per_atom": -0.602, "structure_is_by_analogy": true}, {"formula": "RuGa2", "space_group": "Fddd", "share_of_atoms": 0.333, "formation_energy_eV_per_atom": -0.439, "structure_is_from": "the Materials Project"}], "energy_above_that_mixture_meV_per_atom": 60}, "notes_on_the_results": {"notes": ["The formation energy is relative to hcp Mg, hcp Ru, fcc Pd (ferromagnetic in r²SCAN, unlike the real metal; the moments lower that metal by about 10 meV per Pd atom) and α-Ga.", "No lower state came from starting with parallel or opposed spins."]}, "run_times": {"relaxation_and_ground_state": ["The learned potential PET-MAD, first guess at the structure, which DFT may not use (9 atoms): 12 s on 4 vCPUs (Intel Xeon).", "r²SCAN single point, 10 runs: from 9 s (9 atoms, 275 k-points, light settings) to 46 s (18 atoms, 150 k-points, spin-polarised, light settings) on 4 vCPUs (AMD EPYC), summing to 2.9 min.", "r²SCAN single point, 2 runs (18 atoms, spin-polarised, light settings): 31 s (216 k-points) and 39 s (198 k-points) on 16 vCPUs (AMD EPYC).", "r²SCAN relaxation (9 atoms, 300 k-points, 5 steps): 23 s on 4 vCPUs (AMD EPYC).", "r²SCAN single point with band energies (9 atoms, 468 k-points, bands at 152 k-points): 12 s on 16 vCPUs (AMD EPYC).", "Together these used 36 vCPU-minutes."]}}